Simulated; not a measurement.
{"formula": "Ti4Rh3Cu4", "space_group": "Immm", "property": "plasma frequency and Fermi velocity", "method": {"name": "r²SCAN", "program": "The DFT code and BoltzTraP2 26.3.1", "known_error": "In our tests on 28 metals, its plasma frequencies missed the measured ones by 13% in the median and were mostly too high, most of all in the magnets Fe and FeSn, at 1.7 and 2.6 times the measured."}, "notes": ["BoltzTraP2 interpolated the bands from 5076 irreducible k-points. The sums over the Fermi surface are at 300 K, without spin–orbit coupling. The plasma frequency is Drude's, unscreened. All electrons are taken to have one mean free path λ, which isn't calculated. Correlations that make electrons heavier are left out.", "These are the figures of the magnetic order that is given, and can change much with that order."], "caution": "The crystal's structure or ground state is in some doubt; see the notes after the results.", "structure": {"cell": {"a": 2.941, "b": 3.417, "c": 30.14}, "sites": [["Ti", "4i", 0, 0, 0.182], ["Ti", "4i", 0, 0, 0.4504], ["Rh", "2a", 0, 0, 0], ["Rh", "4i", 0, 0, 0.3608], ["Cu", "4i", 0, 0, 0.0925], ["Cu", "4i", 0, 0, 0.2694]], "relaxed_in": "r²SCAN", "starting_structure": "a calculated one from the Alexandria database"}, "values": {"plasma_frequency_eV": 3.12, "rms_fermi_velocity_1e5_m_per_s": 2.95, "resistivity_times_mean_free_path_1e-16_ohm_m2": 16.3, "lowest_plasma_frequency_eV": 1.58, "highest_plasma_frequency_eV": 4.18, "resistivity_times_mean_free_path_along_best_axis_1e-16_ohm_m2": 9.55, "resistivity_times_mean_free_path_along_worst_axis_1e-16_ohm_m2": 62.8}, "ground_state": {"method": "r²SCAN", "program": "dft", "energy_above_hull_meV_per_atom": 25, "magnetic_order": "antiferromagnetic"}, "notes_on_the_results": {"notes": ["The plasma frequency is 4.18 eV along b, 3.04 along a and 1.58 along c, with a root mean square of 3.12. On their own k-mesh, these sums have 0.59 states per eV and atom at the Fermi level.", "The resistivity times λ is 9.55 × 10⁻¹⁶ Ω m² along b, 15.9 along a and 62.8 along c, with a harmonic mean of 16.3.", "The remaining notes are on the crystal's structure and ground state.", "Only some starts reach its moments, and DFT often gives such a metal moments that the real one lacks, so this one's may not be real."]}, "run_times": {"this_property": ["r²SCAN single point with band energies, 41 runs (22 atoms, 324 k-points, spin-polarised): from 72 s (bands at 168 k-points) to 2.5 min (bands at 242 k-points) on 16 vCPUs, summing to 84 min.", "BoltzTraP2, band interpolation and Boltzmann transport, 4 runs (22 atoms, 24 bands): from 4 s (95 irreducible k-points) to 14 s (1,594 irreducible k-points) on 4 vCPUs (Intel Xeon), summing to 27 s.", "BoltzTraP2, band interpolation and Boltzmann transport (22 atoms, 24 bands, 5,076 irreducible k-points): 67 s on 32 vCPUs (Intel Xeon).", "Together these used 23 vCPU-hours."]}}